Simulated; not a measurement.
{"formula": "BaSbAs2", "space_group": "C2/m", "property": "band gap", "method": {"name": "HSE06, without phonons or spin–orbit coupling, but for the values that name the coupling", "program": "dft", "known_error": "In our tests HSE06 closed several narrow gaps, of up to 0.3 eV, and an optical one of 0.75 eV. A zero can also be false where the real crystal has a lower symmetry."}, "values": {"band_gap_eV": 0.0, "band_gap_with_spin_orbit_eV": 0.0}, "structure": {"cell": {"a": 10.311, "b": 7.985, "c": 6.239, "beta": 112.72}, "sites": [["Ba", "4i", 0.1549, 0, 0.3227], ["Sb", "4i", 0.4981, 0, 0.7714], ["As", "8j", 0.15, 0.2264, 0.8147]], "relaxed_in": "r²SCAN+rVV10", "starting_structure": "a calculated one, made by putting other elements into a structure from the Materials Project or the Crystallography Open Database and relaxing it with the learned potential PET-OMat"}, "ground_state": {"method": "r²SCAN+rVV10", "program": "dft", "energy_above_hull_meV_per_atom": 0, "band_gap_eV": 0.0, "band_gap_with_spin_orbit_eV": 0.0, "magnetic_order": "none"}, "notes_on_the_results": {"notes": ["The valence and conduction bands overlap, by at least 0.10 eV.", "When HSE06 is made self-consistent with spin–orbit coupling, any gap is still under 0.05 eV."]}, "run_times": {"this_property": ["HSE06 single point with band energies (8 atoms, 75 k-points, bands at 7 k-points): 43 s on 16 vCPUs (Intel Xeon).", "HSE06+SOC single point with band energies (8 atoms, 75 k-points, bands at 2 k-points): 3.3 min on 32 vCPUs (Intel Xeon).", "Together these used 2.0 vCPU-hours."]}}